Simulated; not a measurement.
{"formula": "CrMn6Ge6", "space_group": "P6/mmm", "property": "electric field gradients and quadrupole couplings", "method": {"name": "r²SCAN", "program": "dft", "known_error": "In our tests on 74 crystals, none a known magnet or with a U, 83 quadrupole couplings lay typically 10% from the measured ones, but small ones can be far off, and in four salts with nearly degenerate d orbitals Fe's Mössbauer splittings were mostly 1.6 to 3 times too large."}, "notes": ["The gradients are for atoms at rest. Vzz is the tensor's principal value of largest size. A coupling is the size of eQVzz/h, for the isotope's tabulated quadrupole moment Q (Stone, IAEA, INDC(NDS)-0833, 2021). A site's number counts its element's sites in the structure's order.", "The gradients are those of the magnetic state, whose order, uneven filling of the orbitals or slight distortion can give a site a gradient or an asymmetry that the structure's symmetry forbids. Where it makes a site's atoms differ, the largest is given. An NQR line leaves out the hyperfine field of that order, which would split it.", "The remaining notes are on the crystal's structure and ground state.", "r²SCAN puts the magnetic metals Cr, Fe and Co too low in energy beside many of their compounds, so one that has been made can seem unstable, most of all where that element is among its competing phases.", "r²SCAN can give a metal moments that are too large, or that the real one lacks, and can choose the wrong order."], "caution": "Some of these results are doubtful; see the notes after them.", "values": {"sites": {"Cr": {"Vzz_1e21_V_per_m2": -1.2, "asymmetry": 0.0, "isotope": "53Cr", "quadrupole_coupling_size_MHz": 4.35, "highest_NQR_line_MHz": 2.18}, "Mn": {"Vzz_1e21_V_per_m2": -5.93, "asymmetry": 0.35, "Vzz_axis": "at right angles to c", "isotope": "55Mn", "quadrupole_coupling_size_MHz": 47.3, "highest_NQR_line_MHz": 13.9}, "Ge1": {"Vzz_1e21_V_per_m2": -16.0, "asymmetry": 0.0, "isotope": "73Ge", "quadrupole_coupling_size_MHz": 76.0, "highest_NQR_line_MHz": 12.7}, "Ge2": {"Vzz_1e21_V_per_m2": -18.1, "asymmetry": 0.0, "isotope": "73Ge", "quadrupole_coupling_size_MHz": 85.8, "highest_NQR_line_MHz": 14.3}, "Ge3": {"Vzz_1e21_V_per_m2": 4.36, "asymmetry": 0.0, "isotope": "73Ge", "quadrupole_coupling_size_MHz": 20.7, "highest_NQR_line_MHz": 3.44}}}, "structure": {"cell": {"a": 5.096, "c": 8.136}, "sites": [["Cr", "1a", 0, 0, 0], ["Mn", "6i", 0.5, 0, 0.2501], ["Ge", "2c", "1/3", "2/3", 0], ["Ge", "2d", "1/3", "2/3", 0.5], ["Ge", "2e", 0, 0, 0.3283]], "relaxed_in": "r²SCAN", "starting_structure": "a calculated one, made by putting other elements into a structure from the Materials Project or the Crystallography Open Database and relaxing it with the learned potential PET-OMat"}, "ground_state": {"method": "r²SCAN", "program": "dft", "energy_above_hull_meV_per_atom": 56, "magnetic_order": "ferrimagnetic"}, "notes_on_the_results": {"notes": ["By Löwdin's projections, Mn's d orbitals hold 5.90 electrons, and dxy + dx²−y² − (dxz + dyz)/2 − dz² is −0.12, with z along the axis of Vzz. These counts move charge from anions to cations, so they compare only between sites with like neighbours, and to about 0.03 electron. A positive imbalance makes Vzz more positive, but uneven p orbitals, which aren't counted, often outweigh it.", "At Cr, Ge1, Ge2 and Ge3, a coarser mesh of k-points may change the gradient by up to a quarter, or by 0.04 × 10²¹ V/m² where it is small."]}, "run_times": {"this_property": ["r²SCAN single point with electric field gradients, 2 runs (13 atoms, spin-polarised): 24 s (600 k-points) and 47 s (1,352 k-points) on 16 vCPUs (AMD EPYC).", "r²SCAN single point (13 atoms, 600 k-points, spin-polarised): 32 s on 16 vCPUs (AMD EPYC).", "Together these used 27 vCPU-minutes."]}}